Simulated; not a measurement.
{"formula": "Ba2Gd(BO3)2Cl", "space_group": "P2_1/m", "property": "relaxed structure and formation energy", "method": {"name": "r²SCAN", "program": "dft", "known_error": "On oxides and halides in our tests, it missed measured formation enthalpies by 0.07 eV per atom and volumes by 1% on average. Its competing phases and elements may have used any of our builds. Put on one zero, their energies agreed within 0.13 meV per atom in nine of ten, but about one magnetic run in fifty ended in another state."}, "notes": ["A learned potential took the relaxation's first steps, and DFT finished it. No distortion of lower symmetry was looked for, except any that an order of spins or orbitals brings, so the crystal may be unstable against one.", "The hull is built from a list of measured and predicted phases of these elements, in the same method. Most of those were relaxed by a learned potential and then loosely by DFT, which in a few left the potential's cell as it was.", "A label such as Ba1 counts that element's sites, in the structure's order.", "Our list of phases has no other structure of this formula, so none was compared.", "The gap in r²SCAN is typically 20 to 30% too narrow, by our tests.", "r²SCAN can choose the wrong magnetic order, or give one to a crystal that really has none."], "values": {"formation_energy_eV_per_atom": -3.164, "energy_above_hull_meV_per_atom": 0, "cohesive_energy_eV_per_atom": 6.4, "band_gap_eV": 4.69, "gap_is_direct": false, "least_direct_gap_eV": 4.77, "density_g_per_cm3": 4.96, "volume_Å3_per_atom": 16.31, "magnetic_order": "antiferromagnetic", "kind_of_order_is_decided_in_this_method": true, "net_moment_μB_per_formula_unit": 0.0, "dimensions_of_bonding": 3, "is_polar": false, "nearest_neighbours_Å": {"B–O": 1.35, "Gd–O": 2.29, "Ba–O": 2.63, "Ba–Cl": 3.2}, "neighbours": {"Ba1": "8 O (7 at 2.74 to 2.98 and 1 at 3.48 Å) and 2 Cl at 3.55 Å [4 more O at 4.09 to 4.15 Å]", "Ba2": "5 O (2 at 2.63, 1 at 2.72 and 2 at 3.00 Å) and 4 Cl (1 at 3.20, 1 at 3.28 and 2 at 3.38 Å)", "Gd": "7 O at 2.29 to 2.43 Å", "B1 and B2": "3 O at 1.35 to 1.39 Å", "O1": "1 B at 1.37 Å and 4 Ba (1 at 2.72, 1 at 2.83 and 2 at 3.00 Å)", "O2": "1 B at 1.35 Å, 1 Gd at 2.30 Å and 3 Ba (2 at 2.98 and 1 at 3.48 Å)", "O3": "1 B at 1.38 Å, 1 Gd at 2.29 Å and 2 Ba at 2.63 and 2.81 Å", "O4": "1 B at 1.39 Å, 2 Gd at 2.34 and 2.43 Å and 1 Ba at 2.74 Å", "Cl": "6 Ba at 3.20 to 3.55 Å"}, "shortest_distances_of_other_pairs_Å": {"Ba–B": 3.16, "Gd–Gd": 3.79, "Ba–Gd": 3.84, "Ba–Ba": 3.85}, "lowest_mixture_of_other_formulas": [{"formula": "Ba2(BO3)Cl", "space_group": "P-3m1", "share_of_atoms": 0.583, "formation_energy_eV_per_atom": -3.046, "structure_is_by_analogy": true}, {"formula": "GdBO3", "space_group": "C2/c", "share_of_atoms": 0.417, "formation_energy_eV_per_atom": -3.31, "structure_is_from": "the Materials Project"}], "energy_above_that_mixture_meV_per_atom": -8}, "structure": {"cell": {"a": 6.478, "b": 5.336, "c": 11.384, "beta": 95.91}, "sites": [["Ba", "2e", 0.0939, 0.25, 0.2084], ["Ba", "2e", 0.3413, 0.25, 0.5735], ["Gd", "2e", 0.3461, 0.25, 0.9114], ["B", "2e", 0.6249, 0.25, 0.2778], ["B", "2e", 0.7894, 0.25, 0.9246], ["O", "2e", 0.4748, 0.25, 0.3545], ["O", "2e", 0.9902, 0.25, 0.9023], ["O", "4f", 0.2893, 0.5292, 0.7584], ["O", "4f", 0.3227, 0.5306, 0.0673], ["Cl", "2e", 0.8497, 0.25, 0.5848]], "relaxed_in": "r²SCAN", "before_relaxation": {"source": "a calculated one from the Materials Project", "space_group": "P2_1/m", "cell": {"a": 6.49, "b": 5.35, "c": 11.422, "beta": 96.2}, "sites": [["Ba", "2e", 0.0952, 0.25, 0.208], ["Ba", "2e", 0.3409, 0.25, 0.5736], ["Gd", "2e", 0.3455, 0.25, 0.9117], ["B", "2e", 0.6261, 0.25, 0.2769], ["B", "2e", 0.7887, 0.25, 0.9253], ["O", "2e", 0.4771, 0.25, 0.354], ["O", "2e", 0.9893, 0.25, 0.9029], ["O", "4f", 0.2887, 0.5294, 0.7593], ["O", "4f", 0.3235, 0.531, 0.0665], ["Cl", "2e", 0.8493, 0.25, 0.5848]]}}, "notes_on_the_results": {"notes": ["The lowest orders that were compared lie within 1 meV per magnetic atom of each other, so in this method the crystal would order only below about 10 K, if at all, unless other pairs of spins couple more strongly.", "Through its 8 O and 2 Cl, Ba1 shares faces with 1 Ba and 1 Gd, edges with 8 Ba, 2 Gd and 3 B, and corners with 2 Ba, 2 Gd and 2 B. Through its 5 O and 4 Cl, Ba2 shares faces with 3 Ba, edges with 8 Ba, 1 Gd and 2 B, and corners with 4 Ba and 1 B. Through its 7 O, Gd shares a face with 1 Ba, edges with 3 Ba, 2 Gd and 1 B, and corners with 2 Ba and 5 B. Through its 3 O, B1 shares edges with 3 Ba, and corners with 2 Ba and 2 Gd. Through its 3 O, B2 shares edges with 2 Ba and 1 Gd, and corners with 1 Ba and 3 Gd.", "The formation energy is relative to bcc Ba, ferromagnetic hcp Gd, α-rhombohedral B, O₂ molecules and Cl₂ molecules.", "The relaxed crystal is itself among the listed phases, one from the Materials Project, and the Materials Project or the COD lists a sample in its space group.", "The band gap is indirect, from the zone-boundary point k = (0.5, 0, 0) to Γ. The least direct gap lies at Γ. Here k is in the reciprocal axes of the conventional cell."]}, "run_times": {"relaxation_and_ground_state": ["The learned potential PET-OMat, first guess at the structure, which DFT may not use (24 atoms): 19 s on 4 vCPUs (AMD EPYC).", "r²SCAN single point, 3 runs (24 atoms, 24 k-points, spin-polarised): from 24 s (light settings) to 31 s on 4 vCPUs (AMD EPYC), summing to 85 s.", "r²SCAN single point, 13 runs (spin-polarised): from 8 s (24 atoms, 36 k-points, light settings) to 44 s (24 atoms, 108 k-points) on 16 vCPUs (AMD EPYC), summing to 4.1 min.", "r²SCAN relaxation (24 atoms, 24 k-points, spin-polarised, 6 steps): 19 s on 16 vCPUs (AMD EPYC).", "r²SCAN single point with band energies, 2 runs (24 atoms, 108 k-points, spin-polarised): 43 s (bands at 21 k-points) and 67 s (bands at 69 k-points) on 16 vCPUs (AMD EPYC).", "Together these used 1.8 vCPU-hours."]}}